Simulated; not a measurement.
{"formula": "SrAl2Ge2", "space_group": "P-3m1", "property": "pair of antisites", "of": {"defect": "Al and Ge on each other's sites", "charge": 0}, "method": {"name": "r²SCAN supercell, relaxed in a fixed cell", "program": "dft", "known_error": "It wasn't checked against measurement; in our tests larger cells changed it by up to 0.52 eV, and may change it by more where the two atoms aren't neighbours or leave their sites."}, "notes": ["Two nearby atoms of unlike elements, from among Al, Ge and Sr, were exchanged in a supercell of 50 atoms that repeats every 10.5 Å, and all atoms were relaxed in the fixed cell."], "caution": "The crystal's structure or ground state is in some doubt; see the notes after the results.", "values": {"energy_to_exchange_two_nearby_atoms_eV": 2.22}, "structure": {"cell": {"a": 4.226, "c": 7.472}, "sites": [["Sr", "1a", 0, 0, 0], ["Al", "2d", "1/3", "2/3", 0.3762], ["Ge", "2d", "1/3", "2/3", 0.7265]], "relaxed_in": "r²SCAN", "starting_structure": "a calculated one from the Materials Project"}, "ground_state": {"method": "r²SCAN", "program": "dft", "energy_above_hull_meV_per_atom": 0, "magnetic_order": "none"}, "notes_on_the_results": {"notes": ["The cheapest pair that stays exchanged is Al–Ge (2.56 Å), whose exchange takes 2.22 eV.", "The mean distance to the atoms that were nearest to each site goes from 2.57 to 2.57 Å with Ge on Al's site (3 Ge and 1 Al) and from 2.57 to 2.59 Å with Al on Ge's site (1 Ge and 3 Al).", "A learned potential (PET-OMat) gave DFT its first guesses, and found no other low minimum by pushing the atoms around this pair, leaving aside any in which it goes back. Also relaxed: Al–Ge (2.62 Å), at the same energy; Ge–Sr (5.29 Å), 4.29 eV higher. Ge–Sr (3.18 Å) doesn't count, since on relaxing one of the two atoms goes back to its own site. Further pairs were relaxed only with that potential, which puts Al–Sr (3.72 Å) higher, though it can misrank them, but can't rule out Ge–Sr (5.95 Å).", "The remaining notes are on the crystal's structure and ground state.", "Learned potentials relaxed some other structures of this formula and put them higher, and DFT didn't calculate them, so one may still be lower.", "The ground state's bands, in r²SCAN, touch or overlap only slightly, and that functional can close a real gap."]}, "run_times": {"this_property": ["The learned potential PET-OMat, relaxations of a supercell with an antisite pair, 2 runs (50 atoms): 34 s (4 defect positions) and 58 s (2 defect positions) on 16 vCPUs (AMD EPYC).", "r²SCAN relaxation in a fixed cell, 6 runs (50 atoms, 18 k-points): from 33 s (4 steps) to 1.9 min (15 steps) on 16 vCPUs (AMD EPYC), summing to 5.8 min.", "r²SCAN single point, 4 runs: from 22 s (5 atoms, 1,500 k-points) to 3.4 min (50 atoms, 150 k-points) on 16 vCPUs (AMD EPYC), summing to 9.3 min.", "r²SCAN single point (5 atoms, 180 k-points): 12 s on 4 vCPUs (AMD EPYC).", "Together these used 4.5 vCPU-hours.", "Its runs, timed or not, include those on the perfect crystal."]}}